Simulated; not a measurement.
{"formula": "C12H22CoO6", "space_group": "P-1", "property": "magnetic ground state among collinear orders", "method": {"name": "r²SCAN+rVV10", "program": "dft", "known_error": "On insulators without a U in our tests, it told rightly whether a magnet has a net moment or is an antiferromagnet in 124 of 135, missed measured ordered moments by 0.4 μB on average, and gave an order to 9 of 22 that really have none. Its competing phases and elements may have used any of our builds. Put on one zero, their energies agreed within 0.13 meV per atom in nine of ten, but about one magnetic run in fifty ended in another state."}, "notes": ["The moments are spins alone, and a site's is that within a sphere whose radius is about 0.4 of its atom's shortest bond.", "A label such as O1 counts that element's sites, in the structure's order.", "Without a U, the gap in r²SCAN+rVV10 of a compound with moments on an open d shell can be several times too narrow."], "caution": "Some of these results are doubtful; see the notes after them.", "structure": {"cell": {"a": 5.243, "b": 7.706, "c": 9.358, "alpha": 105.55, "beta": 91.51, "gamma": 106.12}, "sites": [["Co", "1a", 0, 0, 0], ["H", "2i", 0.0543, 0.7807, 0.2157], ["H", "2i", 0.1145, 0.7157, 0.4562], ["H", "2i", 0.2314, 0.4294, 0.4297], ["H", "2i", 0.4034, 0.8108, 0.2129], ["H", "2i", 0.4067, 0.8312, 0.5855], ["H", "2i", 0.2171, 0.5443, 0.7311], ["H", "2i", 0.3683, 0.4452, 0.845], ["H", "2i", 0.1667, 0.5866, 0.1225], ["H", "2i", 0.2303, 0.966, 0.5241], ["H", "2i", 0.3653, 0.8022, 0.9753], ["H", "2i", 0.4029, 0.3879, 0.6505], ["C", "2i", 0.0472, 0.8359, 0.6853], ["C", "2i", 0.1832, 0.3165, 0.3262], ["C", "2i", 0.2068, 0.7397, 0.1496], ["C", "2i", 0.2061, 0.8348, 0.5535], ["C", "2i", 0.3617, 0.3325, 0.2185], ["C", "2i", 0.3939, 0.4999, 0.7484], ["O", "2i", 0.1353, 0.977, 0.7988], ["O", "2i", 0.1926, 0.7953, 0.0165], ["O", "2i", 0.3376, 0.211, 0.0916]], "relaxed_in": "r²SCAN+rVV10", "starting_structure": "a measured one from the Crystallography Open Database"}, "values": {"magnetic_order": "ferromagnetic", "kind_of_order_is_decided_in_this_method": false, "net_moment_μB_per_formula_unit": 3.0, "magnetisation_T": 0.1, "site_moments_μB": {"Co": 2.57, "O1": 0.04, "O3": 0.04}, "list_of_orders": [{"order": "spins opposed in all of the Co–Co pairs at 5.24 Å, none at 7.71 Å and all at 9.36 Å", "energy_meV_per_magnetic_atom": -0.2}, {"order": "spins opposed in all of the Co–Co pairs at 5.24 Å, none at 7.71 Å and none at 9.36 Å", "energy_meV_per_magnetic_atom": -0.2}, {"order": "spins opposed in all of the Co–Co pairs at 5.24 Å, all at 7.71 Å and all at 9.36 Å", "energy_meV_per_magnetic_atom": -0.2}, {"order": "spins opposed in all of the Co–Co pairs at 5.24 Å, all at 7.71 Å and none at 9.36 Å", "energy_meV_per_magnetic_atom": -0.2}, {"order": "parallel spins", "energy_meV_per_magnetic_atom": 0}]}, "ground_state": {"method": "r²SCAN+rVV10", "program": "dft", "energy_above_hull_meV_per_atom": 140}, "notes_on_the_results": {"notes": ["By their coarse meshes of k-points, the list's energies can be several meV off.", "The lowest orders that were compared lie within 1 meV per magnetic atom of each other, so in this method the crystal would order only below about 10 K, if at all, unless other pairs of spins couple more strongly.", "Its volume ends 12% smaller and its cell's b ends 10% shorter than in the measured structure from which it began. The calculation leaves out thermal and zero-point expansion.", "The magnetic order is undecided, since the lowest states are too close to rank with confidence. One of them has opposed spins and no net moment, and the values are for another.", "No state is clearly lower than this one, of those found from 13 collinear starts. The list's distances and energies, per Co, are from rougher runs with fewer k-points, on the structure relaxed from parallel spins. With the full k-points, and relaxed only where that promised a gain, the best other state lies 0.2 meV per Co lower. That is so slight that parallel spins are shown by convention. The list leaves out further states, from 0.0 up.", "Other spin states of Co were relaxed from the one that is given, of a net 3 μB per Co, with any net moment held. They kept its symmetry, so another distortion could lower them. The state of 1 μB lies 95 meV per Co higher."]}}